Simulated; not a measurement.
{"formula": "HgSe", "space_group": "Pnma", "property": "Bader charges", "method": {"name": "r²SCAN+rVV10, with Bader's analysis of the density", "program": "our DFT code", "known_error": "In our tests on over 100 crystals, our DFT code's and VASP's mean charges of an element differed by 0.01 e in the median, and by about 0.3 e at most, in perchlorates, where our DFT code's match a calculation with all the electrons."}, "notes": ["A Bader charge is not an oxidation state: in a salt it's usually smaller, and in an alloy it also counts how the atoms share the space.", "Our own script averages the atoms' charges, and gives any maximum of the density on a bond between two like atoms of a non-metal or metalloid to those atoms.", "The values leave out spin–orbit coupling."], "caution": "The crystal's structure or ground state is in some doubt; see the notes after the results.", "structure": {"cell": {"a": 8.348, "b": 4.155, "c": 6.31}, "sites": [["Hg", "4c", 0.2137, 0.25, 0.0714], ["Se", "4c", 0.4147, 0.25, 0.7633]], "relaxed_in": "r²SCAN+rVV10", "starting_structure": "a calculated one from the Alexandria database"}, "values": {"mean_charges_e": {"Hg": 0.41, "Se": -0.41}, "mean_basin_volumes_Å3": {"Hg": 25.9, "Se": 28.8}}, "ground_state": {"method": "r²SCAN+rVV10", "program": "our DFT code", "energy_above_hull_meV_per_atom": 46, "magnetic_order": "none"}, "notes_on_the_results": {"notes": ["The remaining notes are on the crystal's structure and ground state.", "The crystal lies 46 meV per atom above another structure of this formula, one from the Materials Project in space group P3_221.", "Another structure of this formula, a measured one (COD 9000047) in space group F-43m, lies 21 meV per atom below the crystal.", "In r²SCAN+rVV10, a gap as narrow as this crystal's is often half the real one, or less."]}, "run_times": {"this_property": ["Our DFT code, r²SCAN+rVV10 single point with Bader charges (8 atoms, 200 k-points): 20 s on 4 vCPUs (AMD EPYC)."]}}